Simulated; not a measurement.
{"formula": "SrFeO2I", "space_group": "C2/m", "property": "refractive index and optical absorption", "method": {"name": "r²SCAN+U by independent particles, moved to HSE06's gap, without excitons, local fields, phonons or spin–orbit coupling", "program": "dft", "known_error": "We have no test on magnets, and in our tests on 54 other crystals with direct gaps over 1.2 eV, it missed the refractive index measured below the gap by 3% on average."}, "notes": ["In a magnet one shift for all transitions is crude, and those within an ion's own shell, which colour many such crystals, are missing. Its magnetic order, with its orbitals, has less symmetry than the given structure, and so adds to any difference between polarisations. Domains, or warmth, would average that part out. Local fields would lower the index and the absorption most for light polarised perpendicular to its layers. In our tests on four layered semiconductors, that index less the one within the layers was 0.2 to 0.6 too high, so a large birefringence may be half the real one, and a small one many times too small or of the wrong sign. If p, d or f levels of I form a band edge, spin–orbit coupling mixes them, which can brighten a weak or forbidden transition, though not one that parity forbids, and can shrink the spread between polarisations.", "Spin–orbit coupling, which is left out, narrows the band gap by an estimated 0.09 eV, and may move the onsets by as much.", "The onsets share the error of HSE06's gap. In our tests on 44 magnetic insulators of 3d metals, HSE06 missed the measured gap, mostly an edge of absorption, by 0.7 eV on average, and was usually too wide.", "The remaining notes are on the crystal's structure and ground state.", "In our tests on oxides, the gap in r²SCAN with a U missed measured ones by 0.5 eV on average, and was about as often too wide as too narrow.", "r²SCAN+U can choose the wrong magnetic order, or give one to a crystal that really has none."], "caution": "The crystal's structure or ground state is in some doubt; see the notes after the results.", "structure": {"cell": {"a": 9.976, "b": 4.073, "c": 11.702, "beta": 100.59}, "sites": [["Sr", "4i", 0.0891, 0, 0.2237], ["Fe", "4i", 0.3614, 0, 0.999], ["O", "4i", 0.1773, 0, 0.0305], ["O", "4i", 0.4814, 0, 0.882], ["I", "4i", 0.1721, 0, 0.6442]], "relaxed_in": "r²SCAN+U (U = 2.5 eV on Fe)", "starting_structure": "a calculated one from the Open Quantum Materials Database"}, "values": {"refractive_index_at_long_wavelengths": 1.93, "electronic_permittivity": 3.72, "refractive_index_at_589_nm": 2.0, "refractive_index_at_589_nm_by_polarisation": {"at 4° from c": 1.92, "at 39° from b": 2.03, "at 39° from a": 2.05}, "birefringence_at_long_wavelengths": 0.107, "birefringence_at_589_nm": 0.124, "abbe_number": null, "onset_of_direct_absorption_at_1_per_μm_eV": 3.3, "onset_above_band_gap_eV": 0.69, "onset_of_direct_absorption_at_10_per_μm_eV": 3.57, "direct_absorption_at_589_nm_per_μm": 0, "efficiency_of_an_ideal_solar_cell_0.5_μm_thick_by_direct_absorption_percent": 3.0}, "ground_state": {"method": "r²SCAN+U", "program": "dft", "energy_above_hull_meV_per_atom": 38, "magnetic_order": "antiferromagnetic"}, "notes_on_the_results": {"notes": ["Every transition is moved up by 0.71 eV, which makes the least direct gap 2.73 eV, as in HSE06. The band gap in HSE06 is 2.61 eV, and without phonons nothing is absorbed between the two.", "The transition across r²SCAN+U's least direct gap is forbidden or nearly so: its Kane energy 2|p|²/m is under 0.01 eV. No transition at that point up to 3.0 eV higher has a mean Kane energy of 1 eV.", "Direct absorption that is under 1 per μm, but can still matter in a thick piece, begins at the least direct gap of 2.73 eV.", "Some polarisation reaches 1 per μm at 3.28 eV, and at 3.41 eV all of them do, a spread of 0.13 eV. The first polarisation lies at 41° from a and the last at 47° from b, 87° apart.", "Up to 10 eV, the mean ε₂, smoothed by 0.1 eV, has peaks of 1.1 at 3.6 eV, 2.3 at 4.6 eV and 6.6 at 7.3 eV.", "The mean index rises by 0.0625 from 656 to 486 nm, for an Abbe number of 16.0, which doesn't count, since the crystal absorbs at or near those wavelengths.", "Sunlight (AM1.5G) offers 4.9 mA/cm² above the band gap of 2.61 eV, of which a film 500 nm thick on a mirror, with no reflection at its front, absorbs 1.4 by direct transitions. With only the radiative loss of a perfect absorber with that gap, a film's efficiency would be 3.0%.", "The remaining notes are on the crystal's structure and ground state.", "The crystal's relaxation moved far from the starting structure.", "In its magnetic order, a distortion strains the crystal by up to 0.2% and shifts atoms by up to 0.01 Å, which is averaged out in the structure that is given."]}, "run_times": {"this_property": ["HSE06 single point with band energies (20 atoms, 18 k-points, bands at 6 k-points, spin-polarised): 62 s on 16 vCPUs (Intel Xeon).", "r²SCAN+U single point with independent-particle optics (20 atoms, 100 k-points, 50-point k-mesh for the optics, 237 bands, k·p interpolation between the k-points, spin-polarised): 2.7 min on 16 vCPUs (Intel Xeon).", "r²SCAN+U single point with independent-particle optics (20 atoms, 100 k-points, 1 k-point for the optics, 74 empty bands, spin-polarised): 63 s on 16 vCPUs (Intel Xeon).", "Together these used 76 vCPU-minutes."]}}